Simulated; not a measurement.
{"material": "amorphous In₇₀Sn₃₀ oxide", "nominal_atomic_percent": {"In": 26.42, "O": 62.26, "Sn": 11.32}, "how_its_cells_were_made": "The learned potential PET-MAD-S 1.6 cooled 6 melts of about 98 atoms (starting temperature 3500 to 3900 K) at 85 to 260 K/ps, with its pressure corrected to DFT's, to 45% of their starting temperature, and then to 300 K in a few ps. VASP, in r²SCAN+rVV10 without spin, then relaxed each glass's atoms and volume at 0 K. Springs kept the hot anions from pairing. So fast a quench leaves more disorder than a real glass has, and the composition may really crystallise or unmix.", "cell": "Number 5 of 6. One cell's values scatter about the glass's.", "atoms_in_the_cell": {"In": 26, "O": 63, "Sn": 12}, "structure": {"method": "A learned potential's quench, last relaxed in r²SCAN+rVV10 by our DFT code.", "cubic_cell_side_angstrom": 10.958, "positions_angstrom": {"In": [[4.3, 3.77, 4.93], [1.7, 0.67, 8.04], [1.15, 1.39, 0.48], [6.88, 4.31, 9.42], [2.7, 6.96, 6.03], [4.66, 4.13, 1.18], [7.09, 7.45, 6.75], [7.05, 1.79, 3.82], [9.39, 6.35, 9.17], [1.09, 4.22, 7.02], [7.14, 7.01, 0.87], [8.34, 8.57, 3.61], [4.74, 7.3, 3.62], [1.52, 7.46, 9.2], [10.89, 6.7, 1.94], [8.16, 10.95, 6.17], [9.52, 9.44, 0.53], [6.93, 1.25, 0.65], [4.37, 10.1, 5.96], [7.16, 5.26, 3.74], [8.81, 4.03, 1.18], [3.87, 10.76, 10.33], [1.28, 3.95, 2.58], [9.29, 1.58, 9.22], [2.05, 9.68, 2.67], [4.86, 7.71, 9.14]], "O": [[8.41, 10.38, 8.16], [3.53, 0.14, 4.06], [8.49, 4.67, 8.15], [1.1, 2.12, 6.64], [0.09, 10.71, 1.29], [9.19, 5.22, 3.11], [10.13, 10.18, 6.31], [2.42, 2.97, 4.01], [6.72, 4.76, 1.7], [8.46, 0.16, 10.65], [5.9, 6.14, 8.06], [9.13, 7.69, 1.67], [8.23, 5.9, 5.58], [7.42, 9.03, 5.4], [8.75, 10.2, 2.46], [10.83, 4.86, 0.88], [0.98, 8.57, 7.45], [5.18, 7.13, 0.13], [4.52, 8.08, 5.64], [8.19, 5.6, 10.66], [10.89, 0.06, 8.97], [2.46, 1.14, 9.86], [10.28, 4.03, 5.71], [5.62, 3.5, 7.67], [1.41, 8.06, 1.49], [8.89, 1.11, 4.55], [3.19, 4.87, 6.33], [10.23, 7.92, 4.4], [3.99, 0.01, 7.98], [6.19, 0.35, 2.61], [0.32, 5.5, 8.87], [5.29, 5.58, 4.65], [3.93, 8.67, 2.32], [0.78, 6.16, 6.22], [2.13, 10.57, 6.21], [8.37, 2.14, 2.11], [10.57, 8.21, 9.89], [0.18, 2.24, 2.24], [2.22, 6.11, 10.67], [0.88, 5.7, 3.52], [3.85, 2.06, 6.11], [6.0, 8.98, 8.02], [9.0, 7.67, 7.65], [7.97, 2.85, 10.48], [6.75, 7.34, 2.96], [0.03, 2.66, 10.08], [2.87, 0.25, 1.41], [7.07, 3.46, 5.02], [3.75, 5.79, 2.2], [2.07, 8.34, 4.48], [6.09, 0.54, 5.93], [6.35, 1.03, 9.08], [5.7, 10.26, 0.05], [3.14, 8.7, 10.15], [2.35, 3.43, 0.85], [4.96, 2.04, 0.71], [8.53, 1.97, 7.28], [7.83, 8.44, 10.38], [0.7, 10.91, 3.98], [4.91, 4.54, 10.07], [5.06, 2.83, 3.23], [2.42, 3.86, 8.69], [3.24, 6.77, 8.12]], "Sn": [[10.25, 5.9, 4.85], [4.37, 1.08, 2.44], [0.62, 9.26, 5.43], [10.12, 9.3, 8.16], [1.22, 4.33, 10.31], [3.29, 7.33, 0.92], [8.45, 3.76, 6.42], [2.12, 1.32, 5.07], [6.98, 10.05, 9.48], [9.96, 0.77, 2.86], [4.14, 4.85, 8.2], [5.27, 1.54, 7.52]]}}, "density": {"method": "The volume that VASP's r²SCAN+rVV10 gave after the learned potential's quench.", "known_error": "It was 4% from the measured density (root mean square) in 45 oxide glasses and dense films.", "g_per_cm3": 6.84}, "thermal_conductivity": {"method": "Calculated by the harmonic theory of Allen and Feldman, in r²SCAN+rVV10 without spin, by our plane-wave PAW DFT code. That relaxed the cell's atoms again at its volume, to 0.003 eV/Å, and found its force constants by perturbation theory, at 500 eV and Γ. They were interpolated to 4×4×4 wavevectors, with the long-ranged forces of the Born charges. A mode's diffusivity sums its couplings to the others by the heat flux, and we gave that sum's delta function a Gaussian's standard deviation of 1 meV, which is four spacings of the lower half of the modes. The modes have Bose–Einstein statistics, and the structure is frozen at every temperature. Anharmonicity, the long free paths of sound waves, any electrons' heat and a film's interfaces are left out.", "known_error": "It usually reads low, and it failed its check on films. For about 55 bulk oxide glasses at room temperature, it gave a median 0.8 of the measured value, and 0.65 to 1.1 for eight in ten. About a quarter of those were measured as diffusivities, which we multiplied by our own heat capacities. For 19 oxide and nitride films the median was 0.8 too, but that range was 0.5 to 1.6, and it predicted the changes between one laboratory's films no better than assuming none. In–Zn and In–Ga–Zn oxides read 0.45 to 0.75, and no oxide of Hf or Zr could be checked. Other temperatures are nearly unchecked, and the cold values can be much lower still, as Si₃N₄'s was at 100 K.", "at_300_k_w_per_m_k": 0.748, "along_x_y_and_z_at_300_k_w_per_m_k": [0.744, 0.725, 0.775], "by_temperature_w_per_m_k": {"100 K": 0.41, "150 K": 0.543, "200 K": 0.638, "250 K": 0.703, "300 K": 0.748, "400 K": 0.803, "500 K": 0.832, "600 K": 0.849}}, "dielectric_response": {"method": "Perturbation theory in r²SCAN+rVV10 by our DFT code, on a shifted 2×2×2 mesh, with the ions' part from the harmonic modes at Γ. One soft mode can dominate that part in a cell.", "known_error": "These weren't themselves checked against measurements. In 356 oxide cells both constants were a median 2% above those of a method in VASP, whose static constant erred by about 25% against measured oxides. That one was 1.6 to 1.8 times too high for five of nine films with much La or Zr, and only 0.4 to 0.6 of the four highest measured constants, those of Nb₂O₅, SrTa₂O₆, LaLuO₃ and a bismuth borate.", "electronic_dielectric_constant": 4.43, "static_dielectric_constant": 15.8, "mean_born_charges_e": {"In": 3.33, "O": -2.13, "Sn": 3.95}}, "notes_on_the_results": {"remarks": ["5 of the 6 melts showed Bragg peaks at first, and ended amorphous only when cooled again, faster."]}, "run_times": ["r²SCAN+rVV10 relaxation, perturbation theory with a field and Allen–Feldman sums in our DFT code (101 atoms): 600 s on 16 vCPUs (AMD EPYC)."]}